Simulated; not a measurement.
{"formula": "Ti2GeSi3", "space_group": "Pmmn", "property": "core-level shift in X-ray photoemission", "of": {"line": "Ge 3d", "reference": "germanium, in space group 227"}, "method": {"name": "r²SCAN without spin–orbit coupling, with a core electron lifted to the Fermi level on one atom in a supercell of 96 atoms, and the valence electrons relaxed (ΔSCF). Our own script subtracts the reference crystal's result", "program": "VASP 6.6.1, with our DFT code and pydefect 0.10.1 for a charged supercell's images", "known_error": "In our tests on 43 lines of metals it missed the measured shifts by 0.3 eV on average, and Pd's and Pt's in intermetallics were about 0.6 too high."}, "notes": ["The reference is counted from its valence band's top, so the shift is higher than it would be from its Fermi level, by up to its gap. The reference's hole is corrected for its periodic images, and that is subtracted with it.", "A positive shift is a higher binding energy than the reference's. The initial-state part is from the level's depth in the ground state, and the screening part is positive where the hole is screened less well than in the reference. Satellites, vibrations and surfaces are left out.", "The level's depth is from the crystal's own cell, and the screening part from two runs of the supercell with the same settings, with the hole and without. There the hole's atom is a species of its own, and the others may have softer PAW files.", "The reference was calculated at its measured structure."], "values": {"binding_energy_from_the_fermi_level_eV": 29.07, "binding_energy_shift_eV": -0.29, "initial_state_part_eV": -0.04, "screening_part_eV": -0.24, "counted_from": "the Fermi level", "reference_counted_from": "the valence band's top"}, "structure": {"origin_choice": 2, "cell": {"a": 3.553, "b": 3.582, "c": 13.816}, "sites": [["Ti", "2a", 0.25, 0.25, 0.1443], ["Ti", "2b", 0.25, 0.75, 0.3567], ["Ge", "2a", 0.25, 0.25, 0.8074], ["Si", "2a", 0.25, 0.25, 0.4999], ["Si", "2b", 0.25, 0.75, 0], ["Si", "2b", 0.25, 0.75, 0.6856]], "relaxed_in": "r²SCAN", "starting_structure": "an ordered model of a disordered alloy, made by putting other elements into a structure from the Materials Project or the Crystallography Open Database and relaxing it with the learned potential PET-OMat"}, "ground_state": {"method": "r²SCAN", "program": "our DFT code", "energy_above_hull_meV_per_atom": 38, "magnetic_order": "none"}, "run_times": {"this_property": ["Our DFT code, r²SCAN DFPT permittivity and Born charges with their ground state (2 atoms, 9×9×9 k-mesh, 9×9×9 k-mesh for the density and further k-points of its own for the field's response): 6 s on 4 vCPUs (AMD EPYC).", "pydefect, image-charge correction: 3 s on 4 vCPUs (AMD EPYC).", "Its runs, timed or not, include those on its reference."]}}